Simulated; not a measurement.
{"formula": "Ca2Ir2ZnAl3", "space_group": "Cm", "property": "Mössbauer parameters", "of": {"nucleus": "193Ir"}, "method": {"name": "r²SCAN", "program": "dft", "known_error": "These runs use's own PAW data, which differ from the ground state's."}, "notes": ["Spin–orbit coupling is left out, which can move the gradients at and beside Ir. In our tests it moved some heavy elements' by next to nothing, and Bi's in Bi₂Se₃ by over half.", "Where the asymmetry is near 1, the signs and Vzz's axis say little."], "structure": {"cell": {"a": 10.654, "b": 4.138, "c": 7.226, "beta": 90.29}, "sites": [["Ca", "2a", 0, 0, 0], ["Ca", "2a", 0.111, 0, 0.4975], ["Ir", "2a", 0.2718, 0, -0.0005], ["Ir", "2a", 0.8341, 0, 0.5094], ["Zn", "2a", 0.3905, 0, 0.3099], ["Al", "2a", 0.3825, 0, 0.69], ["Al", "2a", 0.724, 0, 0.8124], ["Al", "2a", 0.7344, 0, 0.1932]], "relaxed_in": "r²SCAN", "starting_structure": "a calculated one from the Open Quantum Materials Database"}, "values": {"sites": {"Ir1": {"isomer_shift_mm_per_s": 1.32, "quadrupole_splitting_mm_per_s": 1.78, "Vzz_1e21_V_per_m2": 11.2, "asymmetry": 0.45, "Vzz_axis": "along a"}, "Ir2": {"isomer_shift_mm_per_s": 1.3, "quadrupole_splitting_mm_per_s": 1.33, "Vzz_1e21_V_per_m2": 7.79, "asymmetry": 0.81, "Vzz_axis": "along a"}}, "mean_isomer_shift_mm_per_s": 1.31}, "ground_state": {"method": "r²SCAN", "program": "dft", "energy_above_hull_meV_per_atom": 57, "magnetic_order": "none"}, "notes_on_the_results": {"notes": ["The parameters are for atoms at rest. Velocities are for the γ ray of 73 keV. The splitting has the sign of eQVzz, for the ground level's tabulated quadrupole moment Q of +751 mb (Stone, IAEA, INDC(NDS)-0833, 2021). A site's number counts its element's sites in the structure's order.", "By Löwdin's projections in the DFT code, Ir1's d orbitals hold 8.34 electrons, and dxy + dx²−y² − (dxz + dyz)/2 − dz² is −0.09, with z along the axis of Vzz; Ir2's d orbitals hold 8.38 electrons, and dxy + dx²−y² − (dxz + dyz)/2 − dz² is −0.07, with z along the axis of Vzz. These counts move charge from anions to cations, so they compare only between sites with like neighbours, and to about 0.03 electron. A positive imbalance makes Vzz more positive, but uneven p orbitals, which aren't counted, often outweigh it.", "The isomer shift is against Ir metal, from the density at the nucleus by a straight line that is fitted to the measured shifts of 7 sites. So few sites make the known error itself unsure, and five of them are complex ions, which we calculated in salts of our own choice."]}, "run_times": {"this_property": ["r²SCAN single point with electric field gradients (8 atoms, 2,520 k-points): 6.1 min on 4 vCPUs (Intel Xeon).", "r²SCAN single point with electric field gradients on a coarser k-mesh as a check (8 atoms, 1,296 k-points): 2.5 min on 4 vCPUs (Intel Xeon).", "r²SCAN single point (8 atoms, 540 k-points): 14 s on 16 vCPUs (AMD EPYC).", "Together these used 38 vCPU-minutes."]}}